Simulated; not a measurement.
{"series": "Exchange of hydroxide, oxide or water for C₆H₆O₂, to give Nb(V) with n × catecholate, at a net charge of 0", "what_changes": "the number of ligands, n", "about": "These values are gathered from the members' own records, and the series may have further members that aren't given here. A pair of members is compared in the methods that have both. The methods disagree on it if two put it in opposite orders, each by more than any stated margin, and it's otherwise too close to tell if one is within that margin. Signs are counted likewise. A percentage is null where the mean size is within the margin. Agreement between methods doesn't show that they're right.", "quantities": [{"quantity": "log₁₀ K of exchange, with 12 outer waters", "methods_and_checks": ["Single points in def2-TZVPD and SMD water, with any CCSD(T) in a local approximation (DLPNO) and near its basis limit, on B3LYP-D4's structures and vibrations of the lowest forms that a learned potential proposed, at 25 °C. Any CCSD(T) has ωB97M-V's outer waters. All methods share their arrangements, which scatter by about 6 kJ/mol a solute, so small differences between members may be chance. We found too few measured constants of this sort to check it. As a rough guide, this is the check of our binding constants. Against 553 binding constants that were measured, or follow from measured constants, ωB97M-V's values with 12 outer waters were 2.5 powers of ten off on average (50% of their mean size), with a mean error of +1.8.", {"for": ["n = 1"], "about": "The local approximation can err more for a metal's oxo ions than for other species. On seven such reactions it was within 0.04 eV of canonical CCSD(T) for four, and off by 1.0, 2.2 and 2.3 powers of ten for the rest, the last being for HMnO₄'s pKa with no outer waters, which it puts at −2.0 against the canonical −4.3 (about 50% off)."}], "members": [{"member": "n = 1", "note": "[NbO(OH)₃(H₂O)₂] + C₆H₆O₂ ⇌ [NbO(C₆H₅O₂)(OH)₂(H₂O)] + 2 H₂O.", "ωB97M-V": 4.3, "PBE0-D3(BJ)": 6.4, "r²SCAN-D4": 5.0, "CCSD(T)": 5.2}, {"member": "n = 2", "note": "[NbO(C₆H₅O₂)(OH)₂(H₂O)] + C₆H₆O₂ ⇌ [Nb(C₆H₄O₂)(C₆H₅O₂)(OH)₂(H₂O)] + H₂O.", "ωB97M-V": 1.1, "PBE0-D3(BJ)": 2.6, "r²SCAN-D4": 2.7}], "agreement": {"margin": 0.5, "all methods": {"on_each_member's_sign": {"agree": 2, "disagree": 0}, "on_each_pair's_order": {"agree": 1, "disagree": 0}}, "PBE0-D3(BJ) against ωB97M-V": {"on_each_member's_sign": {"agree": 2, "disagree": 0}, "on_each_pair's_order": {"agree": 1, "disagree": 0}, "mean_difference": 1.8, "mean_absolute_difference_as_percent_of_the_mean_size": 66.7, "mean_absolute_difference_in_changes_between_members_as_percent_of_their_mean_size": 18.8}, "r²SCAN-D4 against ωB97M-V": {"on_each_member's_sign": {"agree": 2, "disagree": 0}, "on_each_pair's_order": {"agree": 1, "disagree": 0}, "mean_difference": 1.15, "mean_absolute_difference_as_percent_of_the_mean_size": 42.6, "mean_absolute_difference_in_changes_between_members_as_percent_of_their_mean_size": 28.1}}}, {"quantity": "log₁₀ K of exchange, with no outer waters", "methods_and_checks": ["Single points in def2-TZVPD and SMD water, with any CCSD(T) in a local approximation (DLPNO) and near its basis limit, on B3LYP-D4's structures and vibrations of the lowest forms that a learned potential proposed, at 25 °C. Each species' form was chosen by ωB97M-V, allowing for outer waters, and so needn't be its lowest without them, or in another method. We found too few measured constants of this sort to check it. As a rough guide, this is the check of our binding constants. Against 553 binding constants that were measured, or follow from measured constants, ωB97M-V's values with no outer waters were 9.3 powers of ten off on average (185% of their mean size), with a mean error of +9.3.", {"for": ["n = 1"], "about": "The local approximation can err more for a metal's oxo ions than for other species. On seven such reactions it was within 0.04 eV of canonical CCSD(T) for four, and off by 1.0, 2.2 and 2.3 powers of ten for the rest, the last being for HMnO₄'s pKa with no outer waters, which it puts at −2.0 against the canonical −4.3 (about 50% off)."}], "members": [{"member": "n = 1", "note": "[NbO(OH)₃(H₂O)₂] + C₆H₆O₂ ⇌ [NbO(C₆H₅O₂)(OH)₂(H₂O)] + 2 H₂O.", "ωB97M-V": 2.6, "PBE0-D3(BJ)": 3.3, "r²SCAN-D4": 2.7, "LC-ωPBE-D3(BJ)": 3.4, "CCSD(T)": 3.4}, {"member": "n = 2", "note": "[NbO(C₆H₅O₂)(OH)₂(H₂O)] + C₆H₆O₂ ⇌ [Nb(C₆H₄O₂)(C₆H₅O₂)(OH)₂(H₂O)] + H₂O.", "ωB97M-V": 1.1, "PBE0-D3(BJ)": 2.5, "r²SCAN-D4": 3.6, "LC-ωPBE-D3(BJ)": 0.8}], "agreement": {"margin": 0.5, "all methods": {"on_each_member's_sign": {"agree": 2, "disagree": 0}, "on_each_pair's_order": {"agree": 0, "disagree": 1}}, "PBE0-D3(BJ) against ωB97M-V": {"on_each_member's_sign": {"agree": 2, "disagree": 0}, "on_each_pair's_order": {"agree": 1, "disagree": 0}, "mean_difference": 1.05, "mean_absolute_difference_as_percent_of_the_mean_size": 56.8, "mean_absolute_difference_in_changes_between_members_as_percent_of_their_mean_size": 46.7}, "r²SCAN-D4 against ωB97M-V": {"on_each_member's_sign": {"agree": 2, "disagree": 0}, "on_each_pair's_order": {"agree": 0, "disagree": 1}, "mean_difference": 1.3, "mean_absolute_difference_as_percent_of_the_mean_size": 70.3, "mean_absolute_difference_in_changes_between_members_as_percent_of_their_mean_size": 160.0}, "LC-ωPBE-D3(BJ) against ωB97M-V": {"on_each_member's_sign": {"agree": 2, "disagree": 0}, "on_each_pair's_order": {"agree": 1, "disagree": 0}, "mean_difference": 0.25, "mean_absolute_difference_as_percent_of_the_mean_size": 29.7, "mean_absolute_difference_in_changes_between_members_as_percent_of_their_mean_size": 73.3}}}, {"quantity": "the product's shortest bond from the centre to that ligand, in Å", "methods_and_checks": ["B3LYP-D4 in C-PCM water, with no outer waters. Each species' form was chosen by ωB97M-V, allowing for outer waters, and so needn't be its lowest without them, or in another method."], "members": [{"member": "n = 1", "note": "In [NbO(C₆H₅O₂)(OH)₂(H₂O)].", "B3LYP-D4": 2.006}, {"member": "n = 2", "note": "In [Nb(C₆H₄O₂)(C₆H₅O₂)(OH)₂(H₂O)].", "B3LYP-D4": 1.924}]}]}